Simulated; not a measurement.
{"property": "core-level binding energies and their shifts (XPS)", "surface": "bare monoclinic HfO₂(-111)", "species": "H2Se (hydrogen selenide), after a reaction on the surface. It is split into HSe (bonded to the surface's Hf) and H (bonded to the surface's O). Within the adsorbate 1 Se–H bond opened.", "structure_from": "r²SCAN+rVV10 in our DFT code relaxed it, after a search with a learned potential. That search was for the whole adsorbate and met this product on the way, so other products may lie lower, and the barrier to it wasn't calculated. In that functional it lies at -1.97 eV from the clean slab and the free adsorbate.", "series": ["Core levels of the products of the adsorption of the hydrides of Ge, As, Se and Br on bare monoclinic HfO₂(-111), changing the element", "Core levels of the products of the adsorption of the hydrides of group 16 on bare monoclinic HfO₂(-111), changing the element", "Core levels of the products of the adsorption of H2Se on bare oxides, changing the oxide", "Core levels of the products of the adsorption of H2Se on monoclinic HfO₂(-111), changing how the surface is ended"], "slab": "The slab was cut from the bulk crystal, with 3 trilayers, of which the lowest is held. Its back is bare and relaxed. Here its cell has 72 O, 36 Hf, Se and 2 H in all, on 1.31 nm², which makes 0.76 of the added species per nm².", "definition": "A binding energy is the energy that takes one electron out of that atom's core shell, with the other electrons relaxed and the nuclei held, as in the main line of an X-ray photoelectron spectrum (XPS). It counts from the clean face's vacuum level, with the substrate's own lines held where they are on the clean face, as spectra are aligned in practice. A measured spectrum counts from the sample's Fermi level, and so lies several eV lower, so it's the distances between the lines here, the substrate's included, that compare with one. A shift is this line less the other, so that a positive one is a higher binding energy. Its initial-state part is the change in the depth of the shell's Kohn–Sham level without a hole, and its final-state part is the rest, which is negative where the hole is better screened. Satellites, multiplets and vibrations are left out.", "method": "Plane-wave PAW DFT in VASP 6.6.1, in r²SCAN, HSE06 and PBEsol, all on that one structure, with a cutoff of 450 eV, real-space projectors, Gaussian smearing of 0.05 eV, the Γ point, and the Coulomb kernel cut off across the vacuum. The PAW files are O, Hf_sv_GW, Se_GW and H. Each energy is the difference of two self-consistent total energies, with and without the hole (ΔSCF). The hole is spherical and has no spin, and the rest of the core is frozen. The runs have no spin. The electron leaves the slab. Our own classical correction turns the thin slab, with a hole in every cell, into a thick solid with one hole. It treats the hole as a charge in a layered dielectric (after Komsa and Pasquarello, Phys. Rev. Lett. 110, 095505, 2013), whose permittivity is the slab's own answer to a field in r²SCAN. With a hole the bands' fillings are held, with few or no empty bands, so VASP's warnings of too few bands and of their order are expected. The energy is minimised until a step gains under 3 meV, or for at most 16 steps (twice, if those still gain over 30), in PBEsol from the ground state's orbitals, and then in each other functional from the last one's. That aims at the state which grows out of the ground state, though where the hole pulls an empty level down, electrons can drift into it. Charges are Bader's, from critic2, and count the hole's own. They're only a rough guide to a shift, since a hole makes its atom's basin swell, and the border between two atoms of one element moves easily. So a species' gain of Bader electrons overstates what the hole draws from the slab, most of all where its atom is bonded to the surface. A bond here is a distance within about 0.4 Å of the sum of two covalent radii.", "scale": "The calculation gives only differences, so each functional is made to match one measured line of each element, which no shift depends on: Se 3d5/2 at 53.1 eV from the Fermi level in 2H-NbSe₂ (as given by Merentsov et al., 2023), with HSE06 made to match r²SCAN on H2Se gas instead; Hf 4f7/2 at 14.2 eV from the Fermi level in hafnium (as given by the X-Ray Data Booklet), with HSE06 made to match r²SCAN on HfCl4 gas instead; O 1s at 539.9 eV in H2O gas (as given by Ozaki et al., 2016). ", "known_errors": "Our lab check was on OH, water and small molecules on oxides, half of them on TiO₂. r²SCAN missed 14 measured shifts between two lines of one element in one sample by 0.30 eV on average, or 11% of their mean size (HSE06 by 0.31 eV and PBEsol by 0.29 eV), and by 1.1 at most, and had the right sign in 14 of the 14 of 0.2 eV or more. It missed 4 distances between lines of unlike elements by 0.34 eV on average, or 0.16% (HSE06 by 0.26 eV and PBEsol by 0.53 eV), and by 0.5 at most. That met our own marks. It had no case like this one, with such a species on this sort of substrate, so these values' errors may be larger. A transition metal's own line in a compound is less sure: r²SCAN missed 6 measured shifts of Ti, Cr, Fe and Co between gases by 0.45 eV on average, or 18% (HSE06 by 0.30 eV). The scale of Se and Hf is set in a metallic crystal, and carries over to other materials less well. On such scales r²SCAN's binding energies of gases were off from measurements by -0.1 to +0.1 eV for Sn, -1.2 to -0.3 eV for Ti, -1.1 to -0.3 eV for Cr, +0.3 to +0.4 eV for Fe and +0.2 to +0.9 eV for Co (at most 0.3%), and no other element was tested. A distance between such a line and another element's has that error too, and shifts between like compounds should be surer. On the molecules by which we chose the PAW files, r²SCAN's shifts differed on average from those of all-electron PySCF, whose whole core relaxes, by 0.03 eV for Se (2%; 2 molecules; 0.03 eV in the final-state part alone), 0.04 eV for Hf (2%; 3 molecules; 0.25 eV in the final-state part alone) and 0.03 eV for O (2%; 8 molecules; 0.05 eV in the final-state part alone). In tests on a few insulators and semiconductors, a line moved by 0.03 eV on average and 0.16 at most with the holes twice as far apart, at the same coverage (21 holes, in PBEsol); by 0.03 eV on average and 0.10 at most with a thicker slab (9 holes, in PBEsol); by 0.01 eV on average and 0.08 at most with a finer k-mesh (15 holes, in PBEsol); by 0.03 eV on average and 0.13 at most with a cutoff of 600 eV and exact projectors (9 holes, in r²SCAN). Between our thin slabs of one compound, the distance of the substrate's own lines from each other varies by up to about 0.4 eV (0.7 in SrTiO₃). No shift of a surface species from a free molecule was checked against measurements, and such a one also has the error of the face's vacuum level. The lines are for this coverage, and include the field of the species in the other cells. In three PBEsol tests outside metals, a quarter of the coverage moved a line by 0.14 to 0.37 eV, or 14 to 27% of the species' change to the vacuum level. A line also depends on its structure: bonds 0.02 Å shorter moved one molecule's Hf 4f by 0.22 eV.", "substrate": {"about": "Its own lines are of a hole on one atom near the clean slab's middle, which is only 4 Å under its outermost atoms, moved by their initial-state shifts to the mean of that element's atoms there.", "binding_energy_eV": {"Hf 4f7/2": {"r²SCAN": 21.57, "HSE06": 21.54, "PBEsol": 21.24}, "O 1s": {"r²SCAN": 535.48, "HSE06": 535.48, "PBEsol": 535.65}}, "standard_deviation_of_those_atoms'_levels_in_r²SCAN_eV": {"Hf": 0.1, "O": 0.33}, "electronic_permittivity_in_the_slab's_middle_in_r²SCAN": 4.5, "change_of_the_vacuum_level_from_the_clean_face's_in_r²SCAN_eV": -0.03}, "lines": [{"line": "Se 3d5/2", "atom": "Se1", "which_is": "Se in HSe, bonded to H, and to 2 Hf of the surface", "atoms_like_it_with_itself": 1, "bond_lengths_ang": {"H": [1.47], "surface Hf": [2.79, 2.9]}, "height_over_the_clean_face's_outermost_heavy_atom_ang": 1.1, "binding_energy_eV": {"r²SCAN": 59.5, "HSE06": 59.55, "PBEsol": 59.33}, "shifts": [{"from": "free H2Se's Se bonded to 2 H", "eV": {"r²SCAN": -2.97, "HSE06": -2.93, "PBEsol": -2.88}, "initial-state_part_in_r²SCAN_eV": -0.63, "final-state_part_in_r²SCAN_eV": -2.34}], "in_r²SCAN": {"bader_charge_without_and_with_the_hole_e": [-0.5, -0.17], "species'_gain_of_bader_electrons_with_the_hole": 0.34, "correction_for_the_hole's_images_already_included_eV": 2.44}}, {"line": "Hf 4f7/2", "atom": "Hf2", "which_is": "surface Hf bonded to 6 O, and to Se of the species", "atoms_like_it_with_itself": 2, "bond_lengths_ang": {"O": [2.05, 2.13, 2.14, 2.17, 2.19, 2.21], "species Se": [2.79]}, "height_over_the_clean_face's_outermost_heavy_atom_ang": -1.3, "binding_energy_eV": {"r²SCAN": 21.57, "HSE06": 21.54, "PBEsol": 21.25}, "shifts": [{"from": "the substrate's own line", "eV": {"r²SCAN": 0.0, "HSE06": 0.01, "PBEsol": 0.01}, "initial-state_part_in_r²SCAN_eV": 0.05, "final-state_part_in_r²SCAN_eV": -0.05}], "in_r²SCAN": {"bader_charge_without_and_with_the_hole_e": [2.58, 2.65], "range_of_the_like_atoms'_initial-state_shifts_from_this_one_eV": [0.0, 0.07], "correction_for_the_hole's_images_already_included_eV": 2.22}}, {"line": "O 1s", "atom": "O3", "which_is": "surface O bonded to H and 2 Hf", "atoms_like_it_with_itself": 1, "bond_lengths_ang": {"H": [0.96], "Hf": [2.17, 2.18]}, "height_over_the_clean_face's_outermost_heavy_atom_ang": 0.1, "binding_energy_eV": {"r²SCAN": 536.97, "HSE06": 536.96, "PBEsol": 537.0}, "shifts": [{"from": "the substrate's own line", "eV": {"r²SCAN": 1.49, "HSE06": 1.48, "PBEsol": 1.35}, "initial-state_part_in_r²SCAN_eV": 0.32, "final-state_part_in_r²SCAN_eV": 1.17}], "in_r²SCAN": {"bader_charge_without_and_with_the_hole_e": [-1.31, -0.81], "correction_for_the_hole's_images_already_included_eV": 2.31}}], "agreement_of_the_functionals": {"shifts_whose_sign_they_agree_on": 2, "shifts_whose_sign_they_disagree_on": 0, "other_shifts_within_0.1_eV_of_zero_in_one_or_more": 1, "their_mean_span": "0.08 eV, or 5% of the shifts' mean size"}, "clean_face's_top_atoms'_binding_energies_in_r²SCAN_eV": ["O bonded to 2 Hf, 0.0 Å deep: 534.35", "Hf bonded to 6 O, 1.4 Å deep: 21.67", "O bonded to 3 Hf, 0.5 Å deep: 535.17", "Hf bonded to 7 O, 1.4 Å deep: 21.33", "O bonded to 4 Hf, 2.2 Å deep: 535.37", "O bonded to 3 Hf, 1.0 Å deep: 535.04", "O bonded to 3 Hf, 2.5 Å deep: 535.28"], "structure": {"about": "In Å, with z along the outward normal. The atoms with lines are numbered, and the rest of the species and the slab's nearest atoms follow.", "cell_ang": [[11.87, 0.0, 0.0], [-4.945, 11.033, 0.0], [0.0, 0.0, 21.0]], "atoms": ["Se1 0.00 0.00 0.00", "Hf2 -0.89 -0.97 -2.46", "O3 3.72 -0.38 -1.04", "H -0.72 1.25 0.29", "H 3.57 -0.99 -0.32", "O -2.83 -1.49 -2.07", "O 0.33 0.57 -3.29", "O -0.53 -2.99 -3.07", "O -2.10 0.82 -2.54", "Hf 2.01 0.54 -2.02", "Hf 4.81 -1.27 -2.70", "O 1.16 -1.52 -1.92", "O -1.31 -1.07 -4.64", "O 3.10 -0.30 -3.58", "O 3.43 2.12 -2.08", "O -1.95 3.24 -1.16", "O 3.62 -2.88 -2.20", "O 1.02 2.45 -1.68", "O 6.59 -1.32 -1.61", "O 5.76 0.67 -3.10", "Hf -0.87 2.47 -2.61", "Hf -0.18 -2.90 -5.16", "Hf -4.06 0.24 -2.34", "Hf -0.01 0.52 -5.42", "Hf 1.57 -3.49 -2.34", "O 1.11 -1.32 -5.36"]}, "run_times": ["the ground state of a slab in VASP, in PBEsol and then r²SCAN and then HSE06, with its answer to a field (111 atoms): 2,813 s on 16 vCPUs (AMD EPYC).", "a core hole of a slab in VASP, in PBEsol and then r²SCAN and then HSE06, 3 runs (111 atoms): 1,476 to 1,882 s each on 16 vCPUs (AMD EPYC, Intel Xeon)."]}